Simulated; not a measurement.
{"formula": "Y3Mn2Ru4", "space_group": "P-1", "property": "relaxed structure and formation energy", "method": {"name": "r²SCAN", "program": "dft", "known_error": "On magnetic metals in our tests, it missed measured formation enthalpies by 0.08 eV per atom and volumes by 2% on average. Its competing phases and elements may have used any of our builds. Put on one zero, their energies agreed within 0.13 meV per atom in nine of ten, but about one magnetic run in fifty ended in another state."}, "notes": ["A learned potential took the relaxation's first steps, and DFT finished it. No distortion of lower symmetry was looked for, except any that an order of spins or orbitals brings, so the crystal may be unstable against one.", "The hull is built from a list of measured and predicted phases of these elements, in the same method. Most of those were relaxed by a learned potential and then loosely by DFT, which in a few left the potential's cell as it was.", "In our tests the cohesive energies of 22 transition metals missed by 0.4 eV per atom on average, and a compound carries its elements' errors in proportion.", "The states at the Fermi level are averaged over about 0.1 eV.", "A label such as Y1 counts that element's sites, in the structure's order.", "The formation energy is relative to hcp Y (ferromagnetic in r²SCAN, unlike the real metal; the moments lower that metal by about 40 meV per Y atom), antiferromagnetic δ-Mn (lower in r²SCAN than its usual form) and hcp Ru.", "Our list of phases has no other structure of this formula, so none was compared.", "r²SCAN can give a metal moments that are too large, or that the real one lacks, and can choose the wrong order."], "values": {"formation_energy_eV_per_atom": -0.303, "energy_above_hull_meV_per_atom": 0, "cohesive_energy_eV_per_atom": 5.19, "band_gap_eV": 0.0, "states_at_fermi_level_per_eV_per_atom": 0.69, "unenhanced_sommerfeld_coefficient_mJ_per_K2_per_mol_of_atoms": 1.62, "density_g_per_cm3": 8.04, "volume_Å3_per_atom": 17.93, "magnetic_order": "ferrimagnetic", "kind_of_order_is_decided_in_this_method": true, "net_moment_μB_per_formula_unit": 2.11, "dimensions_of_bonding": 3, "is_polar": false, "nearest_neighbours_Å": {"Mn–Ru": 2.63, "Mn–Mn": 2.64, "Ru–Ru": 2.64, "Y–Ru": 3.06}, "neighbours": {"Y1": "9 Ru at 3.09 to 3.14 Å, 3 Mn (2 at 3.14 and 1 at 3.18 Å) and 4 Y at 3.18 to 3.29 Å", "Y2": "8 Ru at 3.06 to 3.21 Å, 4 Mn at 3.12 to 3.20 Å and 4 Y at 3.20 to 3.31 Å", "Y3": "7 Ru at 3.07 to 3.16 Å, 5 Mn at 3.12 to 3.22 Å and 4 Y at 3.20 to 3.43 Å", "Mn1 and Mn2": "2 Mn at 2.64 Å, 4 Ru at 2.65 to 2.68 Å and 6 Y at 3.14 to 3.22 Å [icosahedron]", "Mn3": "6 Ru at 2.63 to 2.67 Å and 6 Y at 3.12 to 3.18 Å [icosahedron]", "Ru1": "2 Ru at 2.64 Å, 4 Mn (2 at 2.65 and 2 at 2.68 Å) and 6 Y (2 at 3.14, 2 at 3.16 and 2 at 3.21 Å) [icosahedron]", "Ru2, Ru3 and Ru5": "2 Mn at 2.63 to 2.66 Å, 4 Ru at 2.66 to 2.75 Å and 6 Y at 3.06 to 3.14 Å [icosahedron]", "Ru4": "3 Ru (1 at 2.64, 1 at 2.70 and 1 at 2.75 Å), 3 Mn (1 at 2.66 and 2 at 2.67 Å) and 6 Y at 3.07 to 3.15 Å [icosahedron]"}, "lowest_mixture_of_other_formulas": [{"formula": "Y2MnRu3", "space_group": "R-3m", "share_of_atoms": 0.667, "formation_energy_eV_per_atom": -0.308, "structure_is_by_analogy": true}, {"formula": "YMnRu", "space_group": "Imma", "share_of_atoms": 0.333, "formation_energy_eV_per_atom": -0.288, "structure_is_from": "our own calculations"}], "energy_above_that_mixture_meV_per_atom": -2}, "structure": {"cell": {"a": 5.302, "b": 5.286, "c": 13.176, "alpha": 89.09, "beta": 89.55, "gamma": 60.94}, "sites": [["Y", "2i", 0.1658, 0.1646, 0.4602], ["Y", "2i", 0.1651, 0.1655, 0.213], ["Y", "2i", 0.4916, 0.5018, 0.1302], ["Mn", "1a", 0, 0, 0], ["Mn", "1c", 0, 0.5, 0], ["Mn", "2i", 0.3323, 0.3374, 0.6657], ["Ru", "1d", 0.5, 0, 0], ["Ru", "1h", 0.5, 0.5, 0.5], ["Ru", "2i", 0.1671, 0.665, 0.3353], ["Ru", "2i", 0.1744, 0.1685, 0.8354], ["Ru", "2i", 0.3287, 0.8414, 0.6672]], "relaxed_in": "r²SCAN", "before_relaxation": {"source": "a guess, made by putting other elements into another crystal's structure, and relaxing or resizing it with learned potentials", "space_group": "P-1", "cell": {"a": 5.281, "b": 5.295, "c": 13.107, "alpha": 89.32, "beta": 89.06, "gamma": 60.77}, "sites": [["Y", "2i", 0.1657, 0.1642, 0.4598], ["Y", "2i", 0.1687, 0.1632, 0.2111], ["Y", "2i", 0.4959, 0.4988, 0.1288], ["Mn", "1a", 0, 0, 0], ["Mn", "1c", 0, 0.5, 0], ["Mn", "2i", 0.3316, 0.3378, 0.6655], ["Ru", "1d", 0.5, 0, 0], ["Ru", "1h", 0.5, 0.5, 0.5], ["Ru", "2i", 0.1666, 0.6642, 0.3347], ["Ru", "2i", 0.169, 0.1717, 0.8352], ["Ru", "2i", 0.3299, 0.8403, 0.6662]]}}, "notes_on_the_results": {"notes": ["The relaxed crystal is itself among the listed phases, one built by analogy with a form of Y₃Fe₂Ru₄."]}, "run_times": {"relaxation_and_ground_state": ["The learned potential PET-OMat, first guess at the structure, which DFT may not use (18 atoms): 8 s on 4 vCPUs (Intel Xeon).", "r²SCAN single point, 26 runs (spin-polarised): from 25 s (18 atoms, 40 k-points) to 7.6 min (36 atoms, 96 k-points, light settings) on 16 vCPUs, summing to 49 min.", "r²SCAN relaxation, 3 runs (spin-polarised): from 57 s (18 atoms, 140 k-points, 5 steps) to 5.0 min (36 atoms, 72 k-points, 7 steps) on 16 vCPUs, summing to 8.4 min.", "r²SCAN single point with band energies, 2 runs (18 atoms, 288 k-points, bands at 184 k-points, spin-polarised): 65 to 89 s each on 16 vCPUs (AMD EPYC).", "Together these used 16 vCPU-hours."]}}